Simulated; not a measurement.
{"formula": "PbF4", "space_group": "I4/mmm", "property": "orbital make-up of the electronic states", "method": {"name": "r²SCAN+rVV10, with Löwdin's projections of the states", "program": "our DFT code", "known_error": "In our tests on 61 crystals, our DFT code and VASP agreed within 0.05 eV on a centre and 1 point on a share nine times in ten, but another choice of orbitals often changes a share by 10 to 60% of itself, and typically moves a centre by 0.1 eV, or by 0.3 for an early metal's d and 0.7 for a metal's p."}, "notes": ["Our DFT code projects the states on free atoms' orbitals, made orthogonal by Löwdin's method, and our own script averages over energy, so counts and shares are approximate.", "A shell's centre is the mean energy of the middle 80% of its filled states, over all its element's atoms, and its marks are the means around their 10% and 90% points. Its count includes its share of the bonds, so a formally empty shell has one too.", "What a shell has below the lowest energy that is counted, as in the 2s bands of N, O and F, is left out, so its count can be short.", "Energies are from the valence-band top, and states are counted down to −12 eV, or −17 for Pb 6s. A shell may have gaps between its marks, so its centre is a mean and needn't be a level. Weight in a distant band can pull a mark far out, and the centre too.", "The shares of the highest filled and the lowest empty state are means over any states that are degenerate with them. Those within 0.3 eV can differ, since a flatter band nearby can outweigh that state.", "The rest of the states lies in shells that aren't named, such as most elements' outer s, or in no orbital, as between the atoms.", "These states are calculated without spin–orbit coupling, which would split Pb 6p.", "The remaining notes are on the crystal's structure and ground state.", "A real form can lie above another if it is made at high pressure or temperature. DFT can also misrank two forms, as r²SCAN puts rutile above anatase, and hcp Co above bcc.", "The gap of a halide in r²SCAN+rVV10 is typically 25 to 35% too narrow, by our tests."], "structure": {"cell": {"a": 4.276, "c": 7.72}, "sites": [["Pb", "2a", 0, 0, 0], ["F", "4c", 0, 0.5, 0], ["F", "4e", 0, 0, 0.2555]], "relaxed_in": "r²SCAN+rVV10", "starting_structure": "a measured one from the Crystallography Open Database"}, "values": {"filled_shells": {"Pb 6s": {"electrons_per_atom": 0.8, "centre_eV": -5.89, "lower_mark_eV": -6.9, "upper_mark_eV": -3.3}, "Pb 6p": {"electrons_per_atom": 0.6, "centre_eV": -2.66, "lower_mark_eV": -4.2, "upper_mark_eV": -1.3}, "F 2p": {"electrons_per_atom": 5.5, "centre_eV": -1.18, "lower_mark_eV": -3.4, "upper_mark_eV": -0.2}}, "shares_within_0.3_eV_of_the_valence_band_top_percent": {"F 2p": 99, "the rest": 1}, "shares_within_0.3_eV_of_the_conduction_band_bottom_percent": {"Pb 6s": 46, "F 2p": 44, "Pb 6p": 2, "the rest": 8}, "shares_of_the_highest_filled_state_percent": {"F 2p": 99, "the rest": 1}, "shares_of_the_lowest_empty_state_percent": {"Pb 6s": 48, "F 2p": 45, "the rest": 8}}, "ground_state": {"method": "r²SCAN+rVV10", "program": "our DFT code", "energy_above_hull_meV_per_atom": 33, "magnetic_order": "none"}, "notes_on_the_results": {"notes": ["The remaining notes are on the crystal's structure and ground state.", "The crystal lies 33 meV per atom above another structure of this formula, one from OQMD in space group I4_1/amd."]}, "run_times": {"this_property": ["Our DFT code, r²SCAN+rVV10 single point with density of states (5 atoms, 7×7×7 k-mesh, 15×15×15 k-mesh for the density of states): 13 s on 4 vCPUs (AMD EPYC)."]}}